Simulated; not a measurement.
{"formula": "LaNiIr2Al4", "space_group": "R-3m", "property": "Bader charges", "method": {"name": "r²SCAN, with Bader's analysis of the density", "program": "our DFT code", "known_error": "In our tests on over 100 crystals, our DFT code's and VASP's mean charges of an element differed by 0.01 e in the median, and by about 0.3 e at most, in perchlorates, where our DFT code's match a calculation with all the electrons."}, "notes": ["Sites are numbered by element in the order of the structure's list, and are given only where an element's atoms differ by 0.05 e or more.", "A Bader charge is not an oxidation state: in a salt it's usually smaller, and in an alloy it also counts how the atoms share the space.", "Our own script averages the atoms' charges, and gives any maximum of the density on a bond between two like atoms of a non-metal or metalloid to those atoms.", "Electrons between the atoms, as in an electride, count as an atom's unless the density has a maximum there.", "The values leave out spin–orbit coupling."], "values": {"mean_charges_e": {"La": 1.35, "Ni": -0.85, "Ir": -3.62, "Al": 1.69}, "charges_of_unlike_sites_e": {"Al1": 2.11, "Al2": 1.27}, "mean_basin_volumes_Å3": {"La": 24.7, "Ni": 14.1, "Ir": 32.3, "Al": 8.3}}, "structure": {"cell": {"a": 4.183, "c": 27.035}, "sites": [["La", "3a", 0, 0, 0], ["Ni", "3b", 0, 0, 0.5], ["Ir", "6c", 0, 0, 0.2282], ["Al", "6c", 0, 0, 0.1341], ["Al", "6c", 0, 0, 0.4103]], "relaxed_in": "r²SCAN", "starting_structure": "a calculated one from the Alexandria database"}, "ground_state": {"method": "r²SCAN", "program": "our DFT code", "energy_above_hull_meV_per_atom": 45, "magnetic_order": "none"}, "run_times": {"this_property": ["Our DFT code, r²SCAN single point with Bader charges (8 atoms, 722 k-points): 31 s on 4 vCPUs (Intel Xeon)."]}}